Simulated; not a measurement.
{"material": "P-62m Yb₃Si₅(10-10) on P4₁2₁2 Ti₅Si₄(100)", "family": "joints between two conductors", "design": {"substrate": "Ti5Si4", "film": "Yb3Si5", "fit": 1}, "method": "One abrupt interface between two stoichiometric slabs in vacuum, at 0 K, with the film strained to the substrate. Indices are on the axes of each space group's standard setting. Each crystal was relaxed beforehand in r²SCAN+rVV10 in VASP. The learned potential PET-MAD ranked its faces and endings, and with D3 chose the arrangement, and but for magnetic metals and some other magnets set the film's thinning and inner displacements and each slab's far face, which DFT holds as they are. r²SCAN+rVV10 in our DFT code (PAW, 480 eV, dipole correction) relaxed up to 6 Å on each side of the interface, and the same atoms of each slab alone, for up to three pairs of endings. The values are those of the pair with the highest work of separation less the cost of its two cuts, which is the potential's less what the bare slabs gain in DFT.", "check_against_measurements": {"summary": "The works were compared with published values for 30 pairs. The 6 pairs of solid elements, whose values rest on estimated surface energies, were 0.27 J/m² off (root mean square), but the 24 of a metal on a carbide, nitride or boride, mostly measured as liquid drops and then raised by 28% (the median by which the solid metals' calculated surface energies exceed their liquids' measured surface tensions), were 1.3 J/m² too high on average, and their differences hardly beat predicting none (1.15 against 1.26 J/m²). The work functions of 41 faces, nearly all of elements, were 0.31 eV off, and 0.11 eV too low on average. Works between other compounds, and the distance, are unchecked. About a fifth of the library was added after this comparison: most of its magnets, ordered alloys and semimetals, every crystal of over 24 atoms, and those with Pr, Nd or a noble gas.", "properties": {"work of separation": {"bar": "missed, with an error in a change of 1.18 J/m², against a bar of 0.45 and 1.44 for predicting no change", "least_change_taken_as_resolved": "1.45 J/m²"}, "contact potential": {"bar": "missed, with an error in a change of 0.41 eV, against a bar of 0.30 and 0.82 for predicting no change", "least_change_taken_as_resolved": "0.45 eV"}}}, "warnings": ["Only those faces of Ti₅Si₄ that have small cells were tried, so it may have one of lower energy.", "Nothing tests how far the two crystals would react in time, or whether this interface could be grown. Other faces, endings or oxygen contents can give very different values."], "substrate": {"formula": "Ti5Si4", "space_group": "P4_12_12", "lattice_lengths_A": [6.679, 6.679, 12.144], "face": "(100)", "cells_in_the_ending": 1, "outer_planes_before_relaxing": "Ti₂Si, Ti₂Si at 0.4 Å, Ti₃Si at 1.3 Å, Si₂ at 1.7 Å", "on_the_relaxed_bare_face": "each element's outermost atom lies at a depth of 0.0 Å for Si and 0.3 Å for Ti", "bare_work_function_eV": 3.88}, "film": {"formula": "Yb3Si5", "space_group": "P-62m", "lattice_lengths_A": [6.852, 6.852, 4.198], "face": "(10-10)", "cells_in_the_ending": 1, "outer_planes_before_relaxing": "YbSi₂, YbSi₂ at 2.1 Å", "on_the_relaxed_bare_face": "each element's outermost atom lies at a depth of 0.0 Å for Si and 0.1 Å for Yb", "note": "The lattice lengths are the unstrained crystal's, and the bare levels the strained film's.", "bare_work_function_eV": 4.2}, "fit": "3 cells of Yb₃Si₅(10-10) on 1 of Ti₅Si₄(100), with [1-210] along [010], in 81.1 Å² and 120 atoms; the film is strained by −2.5% and −3.6% in the plane and +1.6% along its normal", "values": {"work_of_separation_J_per_m2": 2.78, "shortest_distance_across_A": 2.31, "contact_potential_eV": 0.32}, "standard_errors": {}, "definitions": {"work_of_separation_J_per_m2": "The energy to part the interface into two relaxed slabs, with the film still strained.", "shortest_distance_across_A": "The shortest distance between an atom of the substrate and one of the film.", "contact_potential_eV": "The film's work function less the substrate's, on the bare faces that join."}, "search": ["the learned potential PET-MAD, with D3's dispersion, relaxed 120 placings of 6 pairs of endings, and has a work of separation of 2.58 J/m² for this one", "Ti₅Si₄ ends, before relaxing and in one cell of its face, in Ti₂Si, Ti₂Si at 0.4 Å, Ti₃Si at 1.3 Å, Si₂ at 1.7 Å", "Yb₃Si₅ ends, before relaxing and in one cell of its face, in YbSi₂, YbSi₂ at 2.1 Å", "the potential has no spin, and was given Ca in place of Yb"], "other_endings": ["in the same DFT with Yb₃Si₅ ending in YbSi, YbSi₂ at 2.0 Å, which ranks 0.13 J/m² behind: contact potential −0.51 eV and work of separation 2.63 J/m², with a bare work function of 3.37 eV for Yb₃Si₅ and Si–Si nearest across (its joined cell's furthest atom, of Yb, moved 0.62 Å)", "in the same DFT with Ti₅Si₄ ending in Si, Ti₂ at 0.3 Å, Ti₃Si at 1.3 Å, Si₂ at 1.7 Å (the cut goes through a plane of Ti₄Si, and leaves it partly filled, with Ti₂) and Yb₃Si₅ ending in YbSi, YbSi₂ at 2.0 Å, which ranks 0.32 J/m² behind: contact potential −0.90 eV and work of separation 2.30 J/m², with a bare work function of 4.27 eV for Ti₅Si₄, a bare work function of 3.37 eV for Yb₃Si₅ and Si–Si nearest across (its joined cell's furthest atom, of Si, moved 2.27 Å; less sure, for a rearranged joined cell and the start of a reaction or of mixing)"], "bonding": "shortest distance across 2.31 Å (Si–Si, the film's atom first); contacts within 1.17 times their covalent radii and 0.7 Å of both atoms' shortest: Si–Si 3.7 per nm² at 2.31–2.56 Å, Si–Ti 17.3 per nm² at 2.50–2.99 Å, Yb–Si 3.7 per nm² at 2.71–3.20 Å, Yb–Ti 2.5 per nm² at 2.78–3.34 Å", "structure": {"cell_A": [[6.679, 0.0, 0.0], [0.0, 12.144, 0.0], [0.0, 0.0, 38.4]], "symbols": "Si Ti Ti Ti Si Si Si Si Ti Ti Ti Si Si Ti Ti Ti Ti Si Si Ti Ti Ti Si Si Si Si Ti Ti Ti Si Si Ti Ti Ti Ti Si Si Ti Ti Ti Si Si Si Si Ti Ti Ti Si Si Ti Ti Ti Ti Si Si Ti Ti Ti Si Si Si Si Ti Ti Ti Si Si Ti Ti Ti Ti Si Yb Si Si Si Yb Yb Si Si Yb Si Si Si Yb Yb Si Si Yb Si Si Si Yb Yb Si Si Yb Si Si Si Yb Yb Si Si Yb Si Si Si Yb Yb Si Si Yb Si Si Si Yb Yb Si Si", "substrate_atoms": 72, "positions_from_the_learned_potential_A": [[1.2, 0.91, 7.02], [0.16, 7.5, 7.02], [3.15, 6.33, 7.46], [5.51, 0.01, 7.21], [2.87, 11.45, 7.32], [0.71, 5.1, 7.47], [4.47, 3.96, 7.97], [6.53, 9.89, 7.92], [2.23, 9.03, 8.15], [0.02, 2.58, 8.5], [3.34, 1.64, 8.26], [4.8, 8.11, 8.35], [1.28, 6.84, 9.11], [4.35, 10.58, 9.21], [1.0, 11.73, 9.41], [5.62, 5.69, 9.48], [2.37, 4.5, 9.35], [5.29, 0.76, 9.63], [1.98, 2.08, 10.28], [3.32, 7.62, 10.31], [0.04, 8.73, 10.39], [4.5, 3.04, 10.51], [0.33, 3.8, 10.73], [2.43, 10.03, 10.69], [5.72, 11.18, 11.28], [3.63, 5.3, 11.36], [1.14, 6.08, 11.57], [3.36, 0.38, 11.64], [6.64, 1.46, 11.68], [5.29, 7.03, 11.75], [2.01, 8.34, 12.37], [5.68, 4.59, 12.64], [2.31, 3.43, 12.65], [4.37, 9.5, 12.69], [1.0, 10.66, 12.7], [4.67, 2.27, 12.97], [1.37, 0.94, 13.62], [0.03, 7.55, 13.67], [3.32, 6.46, 13.7], [5.54, 0.0, 13.81], [3.04, 11.38, 14.0], [0.95, 5.13, 14.04], [4.26, 3.98, 14.62], [6.37, 9.88, 14.63], [2.18, 9.1, 14.85], [6.65, 2.66, 14.97], [3.38, 1.55, 15.03], [4.7, 8.17, 15.06], [1.31, 6.81, 15.72], [4.39, 10.59, 15.99], [1.07, 11.77, 15.92], [5.61, 5.66, 16.02], [2.31, 4.49, 16.04], [5.42, 0.78, 16.31], [1.94, 2.07, 16.96], [3.24, 7.64, 17.01], [0.01, 8.7, 16.93], [4.47, 3.05, 17.09], [0.28, 3.8, 17.38], [2.33, 10.09, 17.32], [6.03, 11.14, 17.98], [3.57, 5.32, 18.0], [1.06, 6.12, 18.29], [3.53, 0.29, 18.05], [0.01, 1.44, 18.47], [5.33, 7.02, 18.33], [1.86, 8.45, 19.04], [5.56, 4.58, 19.28], [2.2, 3.36, 19.32], [4.31, 9.48, 18.81], [1.63, 11.15, 19.57], [4.53, 2.18, 19.42], [2.16, 3.22, 31.23], [6.66, 1.2, 31.38], [3.21, 1.2, 29.25], [0.91, 1.19, 29.29], [5.42, 3.22, 29.35], [2.09, 3.22, 27.18], [4.33, 1.19, 27.19], [6.62, 1.2, 27.16], [5.52, 3.21, 25.19], [3.09, 1.18, 25.17], [0.01, 1.11, 23.21], [4.34, 1.09, 23.17], [2.17, 3.21, 23.11], [5.58, 3.19, 21.73], [0.86, 1.28, 20.9], [3.13, 1.01, 20.84], [2.16, 11.32, 31.23], [6.66, 9.29, 31.38], [3.21, 9.29, 29.25], [0.91, 9.29, 29.29], [5.42, 11.32, 29.35], [2.09, 11.31, 27.18], [4.33, 9.29, 27.19], [6.62, 9.3, 27.16], [5.53, 11.32, 25.22], [3.11, 9.29, 25.18], [0.0, 9.26, 23.32], [4.39, 9.37, 23.21], [2.11, 11.31, 23.17], [5.44, 11.39, 21.11], [0.92, 9.38, 21.17], [3.26, 9.34, 21.09], [2.16, 7.27, 31.23], [6.66, 5.24, 31.38], [3.21, 5.24, 29.25], [0.91, 5.24, 29.29], [5.42, 7.27, 29.35], [2.09, 7.26, 27.18], [4.33, 5.24, 27.19], [6.62, 5.25, 27.16], [5.53, 7.27, 25.2], [3.12, 5.25, 25.17], [0.08, 5.33, 23.22], [4.38, 5.3, 23.19], [2.19, 7.28, 23.09], [5.52, 7.3, 21.25], [1.01, 5.22, 20.89], [3.41, 5.21, 20.9]], "relaxed_positions_A": [[1.2, 0.91, 7.02], [0.16, 7.5, 7.02], [3.15, 6.33, 7.46], [5.51, 0.01, 7.21], [2.87, 11.45, 7.32], [0.71, 5.1, 7.47], [4.47, 3.96, 7.97], [6.53, 9.89, 7.92], [2.23, 9.03, 8.15], [0.02, 2.58, 8.5], [3.34, 1.64, 8.26], [4.8, 8.11, 8.35], [1.28, 6.84, 9.11], [4.35, 10.58, 9.21], [1.0, 11.73, 9.41], [5.62, 5.69, 9.48], [2.37, 4.5, 9.35], [5.29, 0.76, 9.63], [1.98, 2.08, 10.28], [3.32, 7.62, 10.31], [0.04, 8.73, 10.39], [4.5, 3.04, 10.51], [0.33, 3.8, 10.73], [2.43, 10.03, 10.69], [5.72, 11.18, 11.28], [3.63, 5.3, 11.36], [1.14, 6.08, 11.57], [3.36, 0.38, 11.64], [6.64, 1.46, 11.68], [5.29, 7.03, 11.75], [2.01, 8.34, 12.37], [5.68, 4.59, 12.64], [2.31, 3.43, 12.65], [4.37, 9.5, 12.69], [1.0, 10.66, 12.7], [4.67, 2.27, 12.97], [1.37, 0.94, 13.62], [0.03, 7.55, 13.67], [3.32, 6.46, 13.7], [5.54, 0.0, 13.81], [3.04, 11.38, 14.0], [0.95, 5.13, 14.04], [4.27, 3.99, 14.63], [6.37, 9.88, 14.64], [2.18, 9.11, 14.86], [6.66, 2.67, 15.0], [3.38, 1.55, 15.04], [4.7, 8.18, 15.08], [1.32, 6.81, 15.71], [4.39, 10.61, 15.99], [1.08, 11.78, 15.95], [5.64, 5.67, 16.04], [2.32, 4.49, 16.05], [5.43, 0.78, 16.32], [1.94, 2.07, 16.98], [3.24, 7.64, 17.04], [0.01, 8.71, 16.93], [4.46, 3.05, 17.11], [0.28, 3.81, 17.38], [2.33, 10.1, 17.35], [6.02, 11.16, 18.0], [3.6, 5.32, 18.05], [1.07, 6.13, 18.3], [3.52, 0.3, 18.09], [-0.01, 1.47, 18.52], [5.34, 7.01, 18.38], [1.87, 8.49, 19.08], [5.64, 4.56, 19.32], [2.16, 3.38, 19.35], [4.34, 9.46, 18.81], [1.58, 11.14, 19.59], [4.51, 2.21, 19.47], [2.06, 3.2, 31.01], [6.56, 1.18, 31.16], [3.11, 1.18, 29.02], [0.81, 1.17, 29.07], [5.32, 3.2, 29.13], [1.99, 3.2, 26.96], [4.23, 1.17, 26.97], [6.52, 1.18, 26.94], [5.32, 3.19, 25.09], [2.9, 1.17, 24.99], [0.04, 1.1, 23.32], [4.31, 1.1, 23.1], [2.18, 3.19, 22.95], [5.61, 3.19, 21.74], [0.85, 1.23, 20.96], [3.13, 0.97, 20.84], [2.06, 11.3, 31.01], [6.56, 9.27, 31.16], [3.11, 9.28, 29.02], [0.81, 9.27, 29.07], [5.32, 11.3, 29.13], [1.99, 11.29, 26.96], [4.23, 9.27, 26.97], [6.52, 9.28, 26.94], [5.32, 11.31, 25.1], [2.91, 9.26, 25.01], [0.04, 9.25, 23.44], [4.37, 9.31, 23.16], [2.13, 11.28, 23.0], [5.42, 11.38, 21.14], [0.86, 9.35, 21.2], [3.26, 9.33, 21.06], [2.06, 7.25, 31.01], [6.56, 5.23, 31.16], [3.11, 5.23, 29.02], [0.81, 5.22, 29.07], [5.32, 7.25, 29.13], [1.99, 7.25, 26.96], [4.23, 5.22, 26.97], [6.52, 5.23, 26.94], [5.32, 7.25, 25.09], [2.9, 5.23, 25.01], [0.1, 5.31, 23.34], [4.35, 5.28, 23.16], [2.18, 7.26, 22.9], [5.51, 7.26, 21.29], [0.97, 5.21, 20.94], [3.43, 5.21, 20.9]], "largest_force_eV_per_A": 0.034}, "run_times": ["structure search with the learned potential PET-MAD and D3 (120 atoms): 485 s on 16 vCPUs (AMD EPYC).", "r²SCAN+rVV10 relaxation of a slab in our DFT code, 6 runs (48 to 120 atoms): 421 to 3,620 s each on 16 vCPUs (Intel Xeon).", "r²SCAN+rVV10 single point of a slab in our DFT code, 4 runs (48 to 120 atoms): 288 to 3,670 s each on 16 vCPUs (Intel Xeon).", "r²SCAN+rVV10 relaxation of a slab in our DFT code, 2 runs (72 atoms): 169 to 213 s each on 16 vCPUs (AMD EPYC, Intel Xeon).", "r²SCAN+rVV10 single point of a slab in our DFT code, 2 runs (72 atoms): 99 to 116 s each on 16 vCPUs (Intel Xeon).", "r²SCAN+rVV10 single point of a slab in our DFT code (120 atoms): 1,699 s on 60 vCPUs (Intel Xeon)."]}